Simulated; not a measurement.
{"formula": "CrCm2N4", "space_group": "Pnma", "property": "electric field gradients and quadrupole couplings", "method": {"name": "r²SCAN", "program": "dft", "known_error": "In our tests on 74 crystals, none a known magnet or with a U, 83 quadrupole couplings lay typically 10% from the measured ones, but small ones can be far off, and in four salts with nearly degenerate d orbitals Fe's Mössbauer splittings were mostly 1.6 to 3 times too large."}, "notes": ["The gradients are for atoms at rest. Vzz is the tensor's principal value of largest size. A coupling is the size of eQVzz/h, for the isotope's tabulated quadrupole moment Q (Stone, IAEA, INDC(NDS)-0833, 2021). A site's number counts its element's sites in the structure's order.", "Spin–orbit coupling is left out, which can move the gradients at and beside Cm. In our tests it moved some heavy elements' by next to nothing, and Bi's in Bi₂Se₃ by over half.", "The gradients are those of the magnetic state, whose order, uneven filling of the orbitals or slight distortion can give a site a gradient or an asymmetry that the structure's symmetry forbids. Where it makes a site's atoms differ, the largest is given. An NQR line leaves out the hyperfine field of that order, which would split it.", "The remaining notes are on the crystal's structure and ground state.", "Nearly all the compounds of Cm from which the hull is built are copies of like elements' compounds, so a missing competing phase is likelier than usual.", "The gap in r²SCAN is typically 20 to 30% too narrow, by our tests.", "r²SCAN can choose the wrong magnetic order, or give one to a crystal that really has none."], "caution": "Some of these results are doubtful; see the notes after them.", "structure": {"cell": {"a": 7.069, "b": 5.433, "c": 9.809}, "sites": [["Cr", "4c", 0.2238, 0.25, 0.0735], ["Cm", "4c", 0.1532, 0.25, 0.4293], ["Cm", "4c", 0.4843, 0.25, 0.6916], ["N", "4c", 0.2949, 0.25, 0.9046], ["N", "4c", 0.4817, 0.25, 0.4149], ["N", "8d", 0.1756, 0.0061, 0.644]], "relaxed_in": "r²SCAN", "starting_structure": "a guess, made by putting other elements into another crystal's structure, with its cell estimated from like compounds, by learned potentials and a fit to DFT's volumes"}, "values": {"sites": {"Cr": {"Vzz_1e21_V_per_m2": -2.98, "asymmetry": 0.54, "isotope": "53Cr", "quadrupole_coupling_size_MHz": 10.8, "highest_NQR_line_MHz": 5.65}, "Cm1": {"Vzz_1e21_V_per_m2": null}, "Cm2": {"Vzz_1e21_V_per_m2": null}, "N1": {"Vzz_1e21_V_per_m2": 0.95, "asymmetry": 0.61, "Vzz_axis": "along b", "isotope": "14N", "quadrupole_coupling_size_MHz": 0.468, "highest_NQR_line_MHz": 0.423}, "N2": {"Vzz_1e21_V_per_m2": -1.86, "asymmetry": 0.46, "Vzz_axis": "towards a neighbouring Cr", "isotope": "14N", "quadrupole_coupling_size_MHz": 0.917, "highest_NQR_line_MHz": 0.794}, "N3": {"Vzz_1e21_V_per_m2": -1.54, "asymmetry": 0.36, "Vzz_axis": "towards a neighbouring Cr", "isotope": "14N", "quadrupole_coupling_size_MHz": 0.763, "highest_NQR_line_MHz": 0.641}}}, "ground_state": {"method": "r²SCAN", "program": "dft", "energy_above_hull_meV_per_atom": 0, "magnetic_order": "ferrimagnetic"}, "notes_on_the_results": {"notes": ["In 10²¹ V/m², Vzz comes out as −30.6 (asymmetry 0.67) at Cm1 and +47.3 (asymmetry 0.89) at Cm2. That isn't given as a value, since the f shell may be partly filled, and this calculation can't be relied on for which of its orbitals are filled.", "By Löwdin's projections, N1's p orbital along the axis of Vzz holds 1.35 electrons, and the two across it 1.34 each on average; N2's p orbital along the axis of Vzz holds 1.33 electrons, and the two across it 1.34 each on average; N3's p orbital along the axis of Vzz holds 1.33 electrons, and the two across it 1.34 each on average. These counts move charge from anions to cations, so they compare only between sites with like neighbours, and to about 0.03 electron. In our tests an imbalance of under 0.2 electron followed the gradient poorly.", "Where the asymmetry is near 1, Vzz's sign and axis say little.", "The remaining notes are on the crystal's structure and ground state.", "Its opposed Cm moments are equal, as in an antiferromagnet, and it counts as ferrimagnetic only because no symmetry relates their sites."]}, "run_times": {"this_property": ["r²SCAN single point with electric field gradients (28 atoms, 126 k-points, spin-polarised): 21 s on 16 vCPUs (AMD EPYC).", "r²SCAN single point (28 atoms, 126 k-points, spin-polarised): 89 s on 16 vCPUs (Intel Xeon).", "Together these used 29 vCPU-minutes."]}}